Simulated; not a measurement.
{"material": "amorphous SiO₂/largely crystalline HfO₂ with an oxide layer of 50% La and 50% Lu, at 3.6×10¹⁴ cations/cm²", "family": "thinner and thicker dipole layers between amorphous silica and largely crystalline hafnia", "design": {"dopant": "Lu", "codopant": "La", "share": 50, "cations": 4}, "added_cations_1e14_per_cm2": {"La": 1.81, "Lu": 1.81}, "method": "Learned potentials made this structure. NEP89 quenched the two films, and PET-MAD relaxed them, and then, with every mass set to 25 u, melted the middle of the stack at 5000 K, held it at 3200 K for 4.5 ps, cooled it to 1400 K in 9 ps and then to 100 K, and relaxed it. r²SCAN at 500 eV (PAW, Γ point, dipole correction) then relaxed it for up to 12 steps, towards 0.12 eV/Å. Atoms tagged 0 stayed where the potentials put them, and those tagged 2 moved as one body. The undoped stacks' and crystalline oxides' values were calculated beforehand in the DFT code, with the same PAW files. A threshold shift is the vacuum step of a blank, which is the same stack with a layer of HfO₂, less this stack's. The blank's layer has as many cations as this one. What HSE06 adds to the blank is taken from a blank with eight. No cell was tested for whether bonds still join the silica to the hafnia.", "check_against_measurements": "At this dose the method failed its check. With La, Al and Y, mean shifts from the blank were 0.165 V off, where predicting no shift gives 0.166, though the three came out in the measured order. From the stack with no layer, which wasn't the check's zero, they were 0.05 V off. The measured values were interpolated or scaled from other doses, and the other elements and quantities are unchecked at this one. Measured with La alone, in other stacks: −55 mV for each 10¹⁴/cm² (Suarez-Segovia et al., IEEE Electron Device Letters), and −0.35 V from a cap of unknown dose (Sato et al., VLSI Symposium 2008). No measured shift was compared for Lu.", "limits": "There is no silicon channel, gate metal or fixed charge, and the layer was put at the interface by hand. The potentials have no explicit long-range electrostatics. PET-MAD's energies favour large dipoles more than r²SCAN's do, so it probably exaggerates differences between layers. The slab's free faces can set its gap. The melt's height is fixed by an assumed volume for each oxide, which the added thickness mostly repeats.", "note": "This is one small glass. Its step scatters from glass to glass by 0.6 to 1.2 V, depending on the layer, so only the mean of many is a prediction. A state's shares are as the DFT code divides it among the atoms, and another division would give other shares.", "zero_of_the_shifts": "The blank only adds HfO₂ to HfO₂, which should shift nothing, yet its vacuum step lies 0.21 ± 0.05 V from that of the stack with no layer, for an unknown cause. So the zero of these shifts is unsure by about that much, and those from the blank were mostly more negative than the measured ones.", "threshold_shift_of_all_cells_V": {"mean": -0.319, "standard_error": 0.07, "cells": 128, "mean_from_the_stack_with_no_layer": -0.106}, "r2SCAN": {"vacuum_step_hafnia_less_silica_eV": -1.34, "slab_gap_eV": 3.826, "highest_filled_state_shares": {"O": 0.94, "Si": 0.0, "Hf": 0.05, "La": 0.0, "Lu": 0.01}, "lowest_empty_state_shares": {"O": 0.42, "Si": 0.0, "Hf": 0.58, "La": 0.0, "Lu": 0.0}, "threshold_shift_V": -0.192, "largest_force_left_eV_per_angstrom": 0.062, "dopants": {"La": {"effective_coordination_number": 5.94, "oxygen_bond_angstrom": 2.48, "share_of_its_oxygens_on_Si": 0.38, "share_of_its_oxygens_on_Hf": 0.77}, "Lu": {"effective_coordination_number": 4.89, "oxygen_bond_angstrom": 2.175, "share_of_its_oxygens_on_Si": 0.1, "share_of_its_oxygens_on_Hf": 0.9}}, "Si_O_Si_bridges": 44, "oxygens_on_one_Si": 8, "O_O_bonds": 0}, "structure_from_the_learned_potentials": {"cell_angstrom": [10.5, 10.5, 28.0], "elements": "O O O O O O Si O Si Si Si O O O O O Si Si Si O O O O O O Si Si Si O O O Si O O O O Si O O O O Si O O O O Si Si O O Si Si O O Si O O O O O Si Si Si Si O O O Si O O O Si O O Hf O O Hf Hf Hf O O O Hf O O O O Hf O O O Hf O O Hf O O O O Hf O Hf O O Hf O O O O O O Hf Hf Hf O Hf Hf O O O Hf Hf O Hf O O O Hf O Hf O O O O O O O O Hf Hf O O Hf La O Lu La O O O O Lu O", "tags": "0100011001001011101011011001110111101000011011110111000011000001101010102222111211211221221221212221112212222111221111111222111212112121212222111111111111", "positions_angstrom": [[2.609, 7.785, 8.257], [6.438, 5.907, 12.257], [5.663, 5.964, 8.474], [4.306, 8.141, 6.309], [8.296, 1.01, 6.146], [7.847, 8.147, 12.014], [9.042, 1.362, 12.038], [8.242, 5.737, 7.469], [5.286, 4.387, 8.408], [9.682, 4.22, 11.594], [10.488, 8.053, 6.423], [6.395, 3.799, 7.398], [3.424, 3.39, 11.998], [2.153, 3.563, 5.689], [4.943, 4.067, 9.982], [1.205, 9.788, 9.437], [3.566, 4.481, 10.814], [8.825, 5.439, 5.983], [1.281, 8.201, 9.088], [3.838, 4.085, 7.746], [4.812, 0.634, 10.372], [3.486, 6.04, 11.342], [0.274, 1.742, 5.979], [7.404, 4.319, 14.322], [10.406, 9.132, 14.835], [6.728, 1.001, 6.476], [0.624, 3.317, 6.223], [4.234, 10.156, 11.556], [7.609, 6.801, 9.829], [9.908, 0.694, 10.839], [6.477, 1.127, 8.104], [5.837, 0.126, 9.22], [2.095, 7.639, 13.067], [6.968, 9.769, 10.032], [5.379, 2.229, 13.35], [6.797, 8.0, 7.493], [1.008, 3.516, 9.317], [1.538, 8.068, 5.905], [9.853, 0.628, 8.173], [2.889, 5.972, 6.234], [6.051, 10.086, 6.052], [2.602, 7.418, 11.563], [1.262, 1.922, 9.528], [4.785, 4.361, 5.329], [5.588, 9.544, 12.337], [2.284, 4.321, 9.843], [3.798, 2.215, 13.034], [0.3, 0.623, 9.491], [9.567, 6.902, 5.685], [10.215, 4.092, 10.086], [7.095, 9.557, 11.643], [7.664, 6.596, 11.424], [9.976, 4.324, 5.653], [4.895, 9.647, 8.373], [7.15, 6.618, 8.286], [6.222, 2.207, 5.492], [6.738, 2.293, 18.266], [1.352, 7.4, 10.492], [7.487, 4.775, 5.22], [0.604, 3.731, 7.777], [3.409, 4.463, 6.212], [5.507, 8.925, 7.055], [6.265, 3.812, 5.778], [6.374, 5.537, 13.879], [3.457, 8.797, 11.164], [0.049, 7.833, 8.075], [8.645, 2.92, 11.753], [2.859, 7.511, 6.673], [0.25, 4.107, 12.76], [9.984, 9.557, 6.074], [5.388, 0.927, 15.873], [9.77, 0.587, 6.566], [8.955, 3.645, 20.766], [1.962, 8.896, 20.773], [7.205, 10.31, 21.252], [3.705, 1.25, 22.78], [0.55, 5.834, 19.003], [2.385, 1.196, 15.891], [1.975, 3.516, 18.493], [5.457, 2.397, 22.354], [8.8, 10.38, 17.214], [2.819, 1.948, 17.671], [3.71, 8.941, 22.731], [1.665, 8.022, 14.996], [5.047, 3.654, 16.62], [1.958, 6.174, 20.964], [7.208, 6.501, 22.776], [0.237, 2.8, 18.81], [7.207, 5.06, 21.25], [1.958, 3.646, 20.769], [7.666, 9.577, 14.945], [5.46, 3.643, 20.767], [3.706, 10.309, 21.255], [9.1, 7.451, 17.054], [8.957, 8.894, 20.77], [5.521, 7.781, 18.664], [0.208, 6.5, 22.778], [5.456, 0.922, 20.966], [7.207, 1.251, 22.776], [1.444, 7.567, 17.047], [1.626, 7.678, 19.037], [0.227, 9.153, 19.082], [8.956, 2.398, 22.351], [3.708, 3.692, 22.725], [7.257, 4.771, 19.147], [1.959, 7.645, 22.356], [1.957, 0.924, 20.965], [0.206, 1.252, 22.778], [3.709, 6.499, 22.776], [2.057, 4.744, 16.783], [5.204, 6.04, 17.597], [3.597, 7.209, 15.37], [0.207, 10.311, 21.254], [3.707, 5.06, 21.25], [8.753, 8.817, 18.635], [5.813, 9.13, 17.231], [5.564, 4.008, 18.57], [3.936, 5.429, 16.144], [7.369, 7.489, 19.154], [0.45, 1.492, 15.82], [3.43, 0.675, 12.513], [5.458, 7.646, 22.352], [1.957, 2.397, 22.354], [0.206, 8.942, 22.729], [6.853, 0.521, 17.296], [2.978, 2.387, 14.429], [9.37, 4.382, 16.861], [8.957, 0.921, 20.963], [9.318, 0.268, 15.25], [5.455, 8.894, 20.767], [6.084, 2.759, 15.103], [7.254, 10.208, 19.169], [5.458, 6.172, 20.961], [0.104, 6.414, 15.008], [7.205, 8.943, 22.726], [3.548, 7.908, 19.002], [7.207, 3.694, 22.728], [7.766, 0.385, 12.216], [0.204, 3.693, 22.725], [0.207, 5.061, 21.251], [8.958, 7.646, 22.355], [8.958, 6.173, 20.964], [7.865, 1.881, 15.695], [0.019, 5.994, 16.997], [9.797, 3.532, 14.695], [4.953, 4.916, 14.402], [8.716, 7.701, 14.965], [5.218, 9.074, 14.974], [3.681, 4.564, 19.174], [6.717, 6.936, 14.632], [8.93, 5.664, 11.775], [2.71, 9.797, 15.383], [8.741, 3.254, 18.574], [9.713, 1.333, 13.501]]}, "structure_after_r2SCAN": {"cell_angstrom": [10.5, 10.5, 28.0], "elements": "O O O O O O Si O Si Si Si O O O O O Si Si Si O O O O O O Si Si Si O O O Si O O O O Si O O O O Si O O O O Si Si O O Si Si O O Si O O O O O Si Si Si Si O O O Si O O O Si O O Hf O O Hf Hf Hf O O O Hf O O O O Hf O O O Hf O O Hf O O O O Hf O Hf O O Hf O O O O O O Hf Hf Hf O Hf Hf O O O Hf Hf O Hf O O O Hf O Hf O O O O O O O O Hf Hf O O Hf La O Lu La O O O O Lu O", "tags": "0100011001001011101011011001110111101000011011110111000011000001101010102222111211211221221221212221112212222111221111111222111212112121212222111111111111", "positions_angstrom": [[2.609, 7.785, 8.257], [6.61, 5.912, 12.275], [5.663, 5.964, 8.474], [4.306, 8.141, 6.309], [8.296, 1.01, 6.146], [7.946, 8.197, 11.95], [9.145, 1.393, 12.028], [8.242, 5.737, 7.469], [5.286, 4.387, 8.408], [9.774, 4.256, 11.591], [10.488, 8.053, 6.423], [6.395, 3.799, 7.398], [3.568, 3.441, 12.06], [2.153, 3.563, 5.689], [4.989, 4.038, 9.973], [1.224, 9.788, 9.411], [3.635, 4.48, 10.822], [8.825, 5.439, 5.983], [1.289, 8.201, 9.092], [3.838, 4.085, 7.746], [4.861, 0.658, 10.38], [3.592, 6.065, 11.259], [0.274, 1.742, 5.979], [7.729, 4.302, 14.286], [10.778, 9.103, 14.818], [6.728, 1.001, 6.476], [0.624, 3.317, 6.223], [4.323, 10.189, 11.586], [7.64, 6.799, 9.812], [9.959, 0.716, 10.808], [6.477, 1.127, 8.104], [5.85, 0.125, 9.216], [2.334, 7.617, 13.065], [7.009, 9.794, 10.012], [5.62, 2.252, 13.324], [6.797, 8.0, 7.493], [1.056, 3.505, 9.309], [1.538, 8.068, 5.905], [9.853, 0.628, 8.173], [2.889, 5.972, 6.234], [6.051, 10.086, 6.052], [2.725, 7.442, 11.526], [1.32, 1.909, 9.472], [4.785, 4.361, 5.329], [5.69, 9.568, 12.339], [2.334, 4.28, 9.881], [4.028, 2.263, 13.062], [0.336, 0.629, 9.461], [9.567, 6.902, 5.685], [10.265, 4.077, 10.074], [7.186, 9.603, 11.618], [7.783, 6.637, 11.404], [9.976, 4.324, 5.653], [4.895, 9.647, 8.373], [7.15, 6.618, 8.286], [6.222, 2.207, 5.492], [7.207, 2.338, 18.249], [1.419, 7.435, 10.515], [7.487, 4.775, 5.22], [0.604, 3.731, 7.777], [3.409, 4.463, 6.212], [5.507, 8.925, 7.055], [6.265, 3.812, 5.778], [6.688, 5.52, 13.884], [3.54, 8.85, 11.146], [0.049, 7.833, 8.075], [8.746, 2.955, 11.782], [2.859, 7.511, 6.673], [0.386, 4.17, 12.715], [9.984, 9.557, 6.074], [5.769, 0.928, 15.887], [9.77, 0.587, 6.566], [9.476, 3.719, 20.762], [2.484, 8.97, 20.769], [7.727, 10.384, 21.248], [4.227, 1.324, 22.777], [1.02, 5.904, 19.047], [2.734, 1.174, 15.907], [2.488, 3.51, 18.522], [5.978, 2.471, 22.35], [9.235, 10.408, 17.169], [3.225, 1.904, 17.676], [4.232, 9.015, 22.728], [2.049, 8.02, 15.003], [5.475, 3.677, 16.639], [2.48, 6.248, 20.96], [7.73, 6.575, 22.772], [0.737, 2.851, 18.838], [7.728, 5.134, 21.246], [2.479, 3.72, 20.765], [8.045, 9.534, 14.955], [5.982, 3.717, 20.764], [4.228, 10.383, 21.251], [9.561, 7.46, 17.104], [9.478, 8.968, 20.766], [6.022, 7.808, 18.694], [0.73, 6.574, 22.774], [5.977, 0.996, 20.962], [7.729, 1.325, 22.772], [1.895, 7.579, 17.058], [2.118, 7.735, 19.039], [0.734, 9.228, 19.063], [9.478, 2.472, 22.348], [4.23, 3.766, 22.722], [7.777, 4.817, 19.143], [2.481, 7.719, 22.352], [2.479, 0.998, 20.961], [0.728, 1.326, 22.775], [4.231, 6.573, 22.773], [2.494, 4.763, 16.84], [5.707, 6.081, 17.598], [3.992, 7.205, 15.359], [0.729, 10.385, 21.25], [4.229, 5.134, 21.246], [9.25, 8.881, 18.629], [6.268, 9.163, 17.269], [6.078, 4.073, 18.557], [4.361, 5.457, 16.2], [7.868, 7.572, 19.201], [0.81, 1.469, 15.751], [3.578, 0.736, 12.563], [5.98, 7.72, 22.348], [2.479, 2.471, 22.35], [0.728, 9.016, 22.726], [7.295, 0.556, 17.282], [3.303, 2.443, 14.51], [9.827, 4.38, 16.885], [9.479, 0.995, 20.96], [9.687, 0.241, 15.182], [5.977, 8.968, 20.763], [6.397, 2.736, 15.078], [7.772, 10.292, 19.166], [5.98, 6.246, 20.958], [0.505, 6.39, 15.059], [7.726, 9.017, 22.722], [4.04, 7.94, 18.999], [7.729, 3.768, 22.724], [7.856, 0.425, 12.212], [0.726, 3.767, 22.721], [0.729, 5.135, 21.247], [9.48, 7.72, 22.351], [9.48, 6.247, 20.96], [8.216, 1.877, 15.651], [0.485, 5.985, 17.047], [10.132, 3.52, 14.708], [5.28, 4.906, 14.435], [9.115, 7.646, 15.032], [5.603, 9.062, 15.015], [4.192, 4.595, 19.166], [7.102, 6.897, 14.64], [9.077, 5.733, 11.724], [3.096, 9.795, 15.365], [9.226, 3.256, 18.606], [9.921, 1.321, 13.435]]}, "run_times": ["melt and quench of 2 cells with the learned potential PET-MAD, 64 runs (154 atoms): 2,233 to 4,545 s each on 4 vCPUs (AMD EPYC, Intel Xeon).", "r²SCAN relaxation, 128 runs (154 atoms): 103 to 852 s each on 16 vCPUs (AMD EPYC, Intel Xeon).", "HSE06 single point, 4 runs (154 atoms): 422 to 694 s each on 16 vCPUs (AMD EPYC)."]}